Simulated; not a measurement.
{"formula": "Ti3Zn5", "space_group": "I4/mmm", "property": "optical response and colour of a metal", "method": {"name": "r²SCAN", "program": "dft", "known_error": "In our tests on 21 metals, its reflectance near 633 nm missed the measured one by 4 percentage points in the median, but by 19 to 28 in copper, TiN and AuAl₂, and in an earlier test by 38 in VN."}, "notes": ["The spectrum is that of independent particles, without local fields or spin–orbit coupling. The free electrons' damping isn't calculated, but taken as 0.1 eV. The transitions between bands are smeared by 0.1 eV, and their lifetimes, which would smooth peaks and dips, are left out.", "A reflectance is a flat surface's at normal incidence, and the colour is that of its mirror reflection in daylight. They and ε are means over polarisations. The film is free-standing and has that mean ε, and the sunlight is AM1.5G. The sphere is far smaller than the wavelength, and a value for a range is a mean over photon energy.", "These are the figures of the magnetic order that is given, and can change much with that order. The plasma energy and colour can be far off if the moments are false.", "The lowest plasmon is taken as the first energy at which ε₁ rises through zero with an ε₂ under 2, or under 5 if that zero is sharp. The strongest peak of energy loss can lie far higher. Over 8 eV ε₁ often grazes zero, so the plasmon can be many eV wide, and another zero could have counted. Its energy hasn't been tested against measurement.", "The remaining notes are on the crystal's structure and ground state.", "r²SCAN can give a metal moments that are too large, or that the real one lacks, and can choose the wrong order."], "values": {"unscreened_plasma_energy_of_free_electrons_eV": 3.44, "least_unscreened_plasma_energy_over_polarisations_eV": 2.52, "polarisation_of_plasmon_and_onset": "across c", "lowest_plasmon_eV": 14.71, "interband_onset_eV": null, "reflectance_percent": {"450 nm": 49, "550 nm": 54, "633 nm": 54, "650 nm": 54}, "permittivity_at_633_nm": {"ε1": 0.39, "ε2": 22}, "interband_ε2": {"0.5 eV": 43, "0.75 eV": 32, "1 eV": 32, "1.25 eV": 28, "1.5 eV": 28, "2 eV": 22, "3 eV": 12, "5 eV": 11}, "colour_CIELAB": {"L*": 78, "a*": 0, "b*": 4, "C*": 4}, "sunlight_absorbed_by_an_opaque_piece_percent": 45, "daylight_through_a_10_nm_film_percent": 24, "width_of_hyperbolic_range_eV": 0.0, "absorption_of_a_small_sphere_in_water_um2_per_um3": {"400 to 700 nm": 16, "700 to 1350 nm": 5.0}, "mean_interband_ε2_from_800_to_2500_nm": 32}, "structure": {"cell": {"a": 4.07, "c": 14.487}, "sites": [["Ti", "2a", 0, 0, 0], ["Ti", "4e", 0, 0, 0.2491], ["Zn", "2b", 0, 0, 0.5], ["Zn", "8g", 0, 0.5, 0.1209]], "relaxed_in": "r²SCAN", "starting_structure": "a calculated one from the Alexandria database"}, "ground_state": {"method": "r²SCAN", "program": "dft", "energy_above_hull_meV_per_atom": 79, "magnetic_order": "ferrimagnetic"}, "notes_on_the_results": {"notes": ["The free electrons' plasma energy is 3.44 eV (3.8 across c and 2.5 along c). The plasmon is given for light polarised across c, where the crystal conducts best. That polarisation's ε₁ first rises through zero at 0.81 eV, but with an ε₂ of 28 that is too damped to count as a plasmon. The lowest zero that is sharp, or has little loss, is the plasmon at 14.71 eV.", "Up to 8 eV, the mean ε₂ of the transitions between bands has a local peak of 14 at 5.9 eV. For light polarised across c, the ε₂ of the transitions between bands is already over 1 at 0.3 eV, the lowest energy that is looked at, so no onset is given. A clear window, in which it stays under 1 just above the plasmon, is looked for only where the plasmon lies under 5 eV.", "At 633 nm, by axis, ε is 2.1 + 18i across c and −3.1 + 29i along c. Depending on the polarisation, it reflects 50% across c and 61% along c, a contrast of 11 points.", "The absorption of a small sphere of it in water has no strong, clear peak between 0.5 and 5 eV, but rises to 40 μm² per μm³ by 5 eV. The sphere's plasmon needs ε₁ near −3.5 and a small ε₂.", "From 1.78 eV to 3.80 eV, ε₁ is negative for one polarisation and positive for another, and that is the widest of several such stretches. But to count as hyperbolic it has to be larger in size than ε₂ in both, and no such range is 0.05 eV wide. Within that stretch it comes nearest at 3.61 eV, where ε is 1.4 + 9.2i across c and −1.2 + 7.1i along c."]}, "run_times": {"this_property": ["r²SCAN single point with independent-particle optics (8 atoms, 800 k-points, 400-point k-mesh for the optics, 102 bands, k·p interpolation between the k-points, spin-polarised): 1.9 min on 4 vCPUs (AMD EPYC)."]}}